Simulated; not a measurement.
{"formula": "CuSe6F2", "space_group": "P-1", "property": "refractive index and optical absorption", "method": {"name": "r²SCAN+rVV10 by independent particles, moved to HSE06's gap, without excitons, local fields, phonons or spin–orbit coupling", "program": "dft", "known_error": "We have no test on magnets, and in our tests on 54 other crystals with direct gaps over 1.2 eV, it missed the refractive index measured below the gap by 3% on average."}, "notes": ["The onsets share the error of HSE06's gap. In our tests on 44 magnetic insulators of 3d metals, HSE06 missed the measured gap, mostly an edge of absorption, by 0.7 eV on average, and was usually too wide.", "The remaining notes are on the crystal's structure and ground state.", "Without a U, the gap in r²SCAN+rVV10 of a compound with moments on an open d shell can be several times too narrow.", "r²SCAN+rVV10 can choose the wrong magnetic order, or give one to a crystal that really has none."], "caution": "Some of these results are doubtful; see the notes after them.", "values": {"refractive_index_at_long_wavelengths": 2.64, "electronic_permittivity": 6.99, "refractive_index_at_589_nm": 2.96, "refractive_index_at_589_nm_by_polarisation": {"at 5° from a": 2.25, "at 25° from b": 2.71, "at 36° from c": 3.72}, "birefringence_at_long_wavelengths": 0.859, "birefringence_at_589_nm": 1.471, "abbe_number": null, "onset_of_direct_absorption_at_1_per_μm_eV": 1.71, "onset_above_band_gap_eV": 0.15, "onset_of_direct_absorption_at_10_per_μm_eV": 1.92, "direct_absorption_at_589_nm_per_μm": 11, "efficiency_of_an_ideal_solar_cell_0.5_μm_thick_by_direct_absorption_percent": 25.1}, "structure": {"cell": {"a": 4.2, "b": 7.05, "c": 7.146, "alpha": 76.4, "beta": 104.73, "gamma": 96.57}, "sites": [["Cu", "1a", 0, 0, 0], ["Se", "2i", 0.2104, 0.7858, 0.5229], ["Se", "2i", -0.0128, 0.4238, 0.2229], ["Se", "2i", 0.203, 0.2753, 0.7567], ["F", "2i", 0.3572, 0.0581, 0.1886]], "relaxed_in": "r²SCAN+rVV10", "starting_structure": "a calculated one from the Alexandria database"}, "ground_state": {"method": "r²SCAN+rVV10", "program": "dft", "energy_above_hull_meV_per_atom": 111, "magnetic_order": "antiferromagnetic"}, "notes_on_the_results": {"notes": ["Every transition is moved up by 1.04 eV, which makes the least direct gap 1.71 eV, as in HSE06. The band gap in HSE06 is 1.56 eV, and without phonons nothing is absorbed between the two.", "The transition across r²SCAN+rVV10's least direct gap is weak: its Kane energy 2|p|²/m is 0.06 eV, as a mean over polarisations. The first transition at that point whose mean Kane energy is 1 eV or more lies 2.38 eV higher.", "Some polarisation reaches 1 per μm at 1.71 eV, and at 1.92 eV all of them do, a spread of 0.21 eV. The first polarisation lies at 36° from a and the last at 50° from c, 64° apart.", "Up to 9 eV, the mean ε₂, smoothed by 0.1 eV, has peaks of 3.5 at 2.2 eV, 5.3 at 3.3 eV and 6.6 at 4.5 eV.", "Light of 589 nm lies above the direct gap, so the index there is the real part of a complex one, which we haven't tested and which can change fast with the wavelength. The mean index doesn't rise from 656 nm to 486, where it is 3.35 and 2.84, so it has no Abbe number.", "Sunlight (AM1.5G) offers 26.9 mA/cm² above the band gap of 1.56 eV, of which a film 500 nm thick on a mirror, with no reflection at its front, absorbs 21.7 by direct transitions. With only the radiative loss of a perfect absorber with that gap, a film's efficiency would be 25.1%. That is as uncertain as the absorption near the edge.", "The shift exceeds the gap that it corrects, so the strength of the absorption near the edge is uncertain. Where that absorption is strong, the index is uncertain too, even at long wavelengths. In a magnet one shift for all transitions is crude, and those within an ion's own shell, which colour many such crystals, are missing. Local fields would lower the index and the absorption most for light polarised perpendicular to its chains.", "The remaining notes are on the crystal's structure and ground state.", "The crystal's relaxation moved far from the starting structure.", "Started from a learned potential's guess instead, DFT relaxes the crystal into another form, with space group C2/m and 21.99 Å³ per atom, which is 10 meV per atom lower, and which the energy above the hull doesn't count."]}, "run_times": {"this_property": ["HSE06 single point with band energies (18 atoms, 3×3×3 k-mesh, bands at 11 k-points, spin-polarised): 76 s on 16 vCPUs (AMD EPYC).", "r²SCAN+rVV10 single point with independent-particle optics (18 atoms, 120 k-points, 60-point k-mesh for the optics, 204 bands, k·p interpolation between the k-points, spin-polarised): 85 s on 16 vCPUs (AMD EPYC).", "r²SCAN+rVV10 single point with independent-particle optics (18 atoms, 120 k-points, 1 k-point for the optics, 26 empty bands, spin-polarised): 78 s on 16 vCPUs (AMD EPYC).", "Together these used 64 vCPU-minutes."]}}